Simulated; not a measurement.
{"formula": "CoGa2", "space_group": "I4/mmm", "property": "magnetic ground state among collinear orders", "method": {"name": "r²SCAN", "program": "dft", "known_error": "On metals of V to Ni other than oxides and halides in our tests, it told rightly whether a magnet has a net moment or is an antiferromagnet in 82 of 96, made strong magnets' net moments 14% too large on average, and gave moments to 13 of 22 that have no magnetic order. Its competing phases and elements may have used any of our builds. Put on one zero, their energies agreed within 0.13 meV per atom in nine of ten, but about one magnetic run in fifty ended in another state."}, "notes": ["The moments are spins alone, and a site's is that within a sphere whose radius is about 0.4 of its atom's shortest bond.", "r²SCAN puts the magnetic metals Cr, Fe and Co too low in energy beside many of their compounds, so one that has been made can seem unstable, most of all where that element is among its competing phases.", "Plain r²SCAN's moments in the antiferromagnetic metals that we tested were about right where the measured ones are large, but 1 to 2 μB too high where those are about 2 μB or less. Plain r²SCAN also gives moments, small or large, to many metals that have no magnetic order."], "caution": "Some of these results are doubtful; see the notes after them.", "values": {"magnetic_order": "antiferromagnetic", "kind_of_order_is_decided_in_this_method": true, "net_moment_μB_per_formula_unit": 0.0, "site_moments_μB": {"Co": [0.74, -0.74]}, "list_of_orders": [{"order": "the ground state's order (spins opposed in all of the Co–Co pairs at 2.61 Å)", "energy_meV_per_magnetic_atom": -12.9}, {"order": "no moments", "energy_meV_per_magnetic_atom": 0}]}, "structure": {"cell": {"a": 3.96, "c": 11.291}, "sites": [["Co", "4e", 0, 0, 0.1167], ["Ga", "4c", 0, 0.5, 0], ["Ga", "4d", 0, 0.5, 0.25]], "relaxed_in": "r²SCAN", "starting_structure": "a calculated one from the Alexandria database"}, "ground_state": {"method": "r²SCAN", "program": "dft", "energy_above_hull_meV_per_atom": 67}, "notes_on_the_results": {"notes": ["By their coarse meshes of k-points, the list's energies can be several meV off.", "The crystal lies 67 meV per atom above another structure of this formula, one built by analogy with a form of CoZnGa, in space group P4/mmm.", "Spins are opposed in all of the Co–Co pairs at 2.64 Å.", "This is the lowest state found from ten collinear starts. The list's distances and energies, per Co, are from rougher runs with fewer k-points, on the structure relaxed from parallel spins. With the two compared states relaxed and with the full k-points, this state lies 14.7 meV per Co below the state without moments."]}}